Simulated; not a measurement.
{"formula": "CoPt", "space_group": "Pmma", "property": "surface energy and work function", "of": {"face": "(0 0 1)", "termination": "Co, with Pt at 0.74 Å beneath it as cut"}, "method": {"name": "r²SCAN on a slab", "program": "dft", "known_error": "In our r²SCAN tests on four faces of Fe and Ni, work functions were 0.25 to 1.0 eV too low, and Fe's mean surface energy matched measurement; other magnets' are untested."}, "notes": ["The slab was started in the crystal's magnetic order, and no other was tried at the face.", "The surface stress is rough: in our test on one face of a metal, it went from 0.8 to 1.9 N/m with the mesh and the thickness.", "The moments are sizes, for each element's outermost atoms, however deep those lie. Each is within a sphere whose radius is about 0.4 of its atom's shortest bond, so a change in that bond at the face changes the value by that alone.", "The cut breaks 34.7 Co–Pt (2.61 Å) and 17.4 Co–Co (2.61 Å) bonds per nm², for the two new faces together.", "The slab is bare and stoichiometric. A learned potential (PET-OMat) chose its cut and starting positions, from which r²SCAN relaxed it. A reconstruction may have been missed, and no other thickness was tried.", "The values leave out spin–orbit coupling.", "The remaining notes are on the crystal's structure and ground state.", "r²SCAN puts the magnetic metals Cr, Fe and Co too low in energy beside many of their compounds, so one that has been made can seem unstable, most of all where that element is among its competing phases.", "r²SCAN can give a metal moments that are too large, or that the real one lacks, and can choose the wrong order."], "structure": {"cell": {"a": 4.288, "b": 2.686, "c": 4.639}, "sites": [["Co", "2e", 0.25, 0, 0.1611], ["Pt", "2f", 0.25, 0.5, 0.6788]], "relaxed_in": "r²SCAN", "starting_structure": "a calculated one from the Open Quantum Materials Database", "slab": {"atoms": 12, "thickness_A": 13.9, "surface_cell": {"a": 2.69, "b": 4.29, "gamma": 90.0}}}, "values": {"surface_energy_J_per_m2": 1.95, "work_function_eV": 4.77, "tensile_surface_stress_averaged_over_directions_N_per_m": 0.2, "outer_atoms_move_out_from_slab_middle_A": {"Co": -0.2}, "moment_within_spheres_of_topmost_atoms_μB": {"Co": 2.18, "Pt": 0.4}, "their_moment_within_spheres_in_the_crystal_μB": {"Co": 2.24, "Pt": 0.45}}, "ground_state": {"method": "r²SCAN", "program": "dft", "energy_above_hull_meV_per_atom": 4, "magnetic_order": "ferromagnetic"}, "notes_on_the_results": {"notes": ["Another cut of this face gives 1.77 J/m²."]}, "run_times": {"this_property": ["The learned potential PET-OMat, first guess at the structure, which DFT may not use (4 atoms): 8 s on 4 vCPUs (AMD EPYC).", "The learned potential PET-OMat, screening and relaxations of candidate slabs, 3 runs (at most 96 atoms): from 20 s (1 face) to 1.9 min (12 faces) on 16 vCPUs, summing to 2.8 min.", "r²SCAN relaxation in a fixed cell, 4 runs (spin-polarised, cell with vacuum): from 15 s (12 atoms, 112 k-points, 4 steps) to 59 s (16 atoms, 84 k-points, 4 steps) on 16 vCPUs, summing to 2.8 min.", "r²SCAN single point, 7 runs (spin-polarised): from 11 s (4 atoms, 4,032 k-points) to 71 s (12 atoms, 273 k-points, cell with vacuum) on 16 vCPUs, summing to 4.8 min.", "Together these used 2.8 vCPU-hours.", "These runs were for 4 cuts of its faces together."]}}